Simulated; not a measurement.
{"formula": "Rb3PbPu3S8", "space_group": "R-3m", "property": "electric field gradients and quadrupole couplings", "method": {"name": "r²SCAN+rVV10", "program": "dft", "known_error": "In our tests on 74 crystals, none a known magnet or with a U, 83 quadrupole couplings lay typically 10% from the measured ones, but small ones can be far off, and in four salts with nearly degenerate d orbitals Fe's Mössbauer splittings were mostly 1.6 to 3 times too large."}, "notes": ["The gradients are for atoms at rest. Vzz is the tensor's principal value of largest size. A coupling is the size of eQVzz/h, for the isotope's tabulated quadrupole moment Q (Stone, IAEA, INDC(NDS)-0833, 2021). A site's number counts its element's sites in the structure's order.", "Spin–orbit coupling is left out, which can move the gradients at and beside Pb and Pu. In our tests it moved some heavy elements' by next to nothing, and Bi's in Bi₂Se₃ by over half.", "We haven't compared a gradient at Pb with measurement, so the known error doesn't cover it.", "The remaining notes are on the crystal's structure and ground state.", "A partly filled 5f shell has several states in r²SCAN, and a calculation can end in one that is up to 0.1 eV per atom above the lowest, with another gap and another ranking of the magnetic orders.", "r²SCAN puts the filled 5f levels of plutonium too high and the empty ones too low, which can close a gap, and then makes its magnetic order unreliable.", "r²SCAN+rVV10 can give a metal moments that are too large, or that the real one lacks, and can choose the wrong order."], "caution": "Some of these results are doubtful; see the notes after them.", "structure": {"cell": {"a": 8.222, "c": 22.626}, "sites": [["Rb", "9d", 0.5, 0, 0.5], ["Pb", "3a", 0, 0, 0], ["Pu", "9e", 0.5, 0, 0], ["S", "6c", 0, 0, 0.2692], ["S", "18h", 0.1549, 0.8451, 0.6021]], "relaxed_in": "r²SCAN+rVV10", "starting_structure": "a calculated one from the Alexandria database"}, "values": {"sites": {"Rb": {"Vzz_1e21_V_per_m2": -4.85, "asymmetry": 0.88, "isotope": "87Rb", "quadrupole_coupling_size_MHz": 15.7, "highest_NQR_line_MHz": 8.78}, "Pb": {"Vzz_1e21_V_per_m2": 1.56, "asymmetry": 0.27}, "Pu": {"Vzz_1e21_V_per_m2": null}, "S1": {"Vzz_1e21_V_per_m2": -0.64, "asymmetry": 0.05, "isotope": "33S", "quadrupole_coupling_size_MHz": 1.08, "highest_NQR_line_MHz": 0.538}, "S2": {"Vzz_1e21_V_per_m2": 2.45, "asymmetry": 0.13, "isotope": "33S", "quadrupole_coupling_size_MHz": 4.11, "highest_NQR_line_MHz": 2.06}}}, "ground_state": {"method": "r²SCAN+rVV10", "program": "dft", "energy_above_hull_meV_per_atom": 19, "magnetic_order": "ferromagnetic", "kind_of_order_is_decided_in_this_method": false}, "notes_on_the_results": {"notes": ["In 10²¹ V/m², Vzz comes out as +25.0 (asymmetry 0.77) at Pu. That isn't given as a value, since the f shell may be partly filled, and this calculation can't be relied on for which of its orbitals are filled.", "At Pb, S1 and S2, a coarser mesh of k-points may change the gradient by up to a quarter, or by 0.04 × 10²¹ V/m² where it is small.", "The gradients are those of the magnetic state, whose order, uneven filling of the orbitals or slight distortion can give a site a gradient or an asymmetry that the structure's symmetry forbids. Where it makes a site's atoms differ, the largest is given. Vzz runs from −4.85 to −4.59 at Rb, from +23.9 to +25.0 at Pu and from +2.24 to +2.45 at S2. An NQR line leaves out the hyperfine field of that order, which would split it.", "Where the asymmetry is near 1, Vzz's sign and axis say little.", "The remaining notes are on the crystal's structure and ground state.", "The ground state's moments on plutonium are the spins alone, without the orbital moments that spin–orbit coupling brings. The real moments on plutonium, and their order, may be quite different, or they may vanish.", "The magnetic order is undecided, since an order that lay near or below parallel spins in rougher runs has no final run on this structure.", "A distortion to a lower symmetry strains the crystal by up to 0.8% and shifts atoms by up to 0.01 Å, which is averaged out in the structure that is given.", "Spin–orbit coupling takes the ground state's density of states at the Fermi level from 0.56 to 0.85 per eV per atom. So large a change may come from a sharp peak, and is then unreliable."]}, "run_times": {"this_property": ["r²SCAN+rVV10 single point with electric field gradients, 2 runs (15 atoms, spin-polarised): 2.0 min (6×6×6 k-mesh) and 6.3 min (420 k-points) on 16 vCPUs."]}}